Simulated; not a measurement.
{"series": "ScCp2Cl* → ScCpCl* + (Cp)* (Cp is cyclopentadienyl, C5H5) on Al₃Sc(111)", "what_changes": "the layer that covers the face", "about": "These values are gathered from the members' own records, and the series may have further members that aren't given here. A pair of members is compared in the methods that have both. The methods disagree on it if two put it in opposite orders, each by more than any stated margin, and it's otherwise too close to tell if one is within that margin. Signs are counted likewise. A percentage is null where the mean size is within the margin. Agreement between methods doesn't show that they're right.", "quantities": [{"quantity": "the top above the free molecule, in eV", "methods_and_checks": ["Plane-wave PAW DFT. rev-vdW-DF2 made the structures and vibrations, from starts that learned potentials proposed, and r²SCAN+rVV10, optB88-vdW and RPBE are single points on those structures. optB88-vdW is close kin to rev-vdW-DF2, so their agreement shows little. RPBE has no dispersion, so it binds large fragments too weakly, to the slab and to each other. A star marks what is adsorbed. Energies are electronic, with no zero-point energy unless they say so. PET-MAD ran with D3 dispersion. A covered cell keeps its whole layer, and no barrier to getting through that is counted. Against 15 barriers of small molecules on Ru, Rh, Ir and NiAl, derived from measurements (three are those of functionals that match molecular beams, one of them RPBE), the mean absolute error was 0.41 eV (46% of the mean size) in rev-vdW-DF2, 0.50 (55%) in r²SCAN+rVV10, 0.35 (39%) in optB88-vdW and 0.16 (18%) in RPBE. On average rev-vdW-DF2 put the 7 from the gas 0.56 eV (77%) too low, the 5 splittings on the surface 0.29 eV (31%) too low and the 3 recombinations 0.28 eV (22%) too high. In rev-vdW-DF2, 29 differences between them of over 0.2 eV (0.87 on average) were 58% off, and 86% had the right sign. So rev-vdW-DF2 missed our pass mark (0.2 eV and 25%, with differences under 50% off and 85% right in sign). RPBE met it. Trends between faces are barely tested. No measured case had a halogen, a precursor or a large ligand, or was on Mo or a silicide. That check is of clean faces. Among spectators only two values were checked, water's binding among O on Ru and CO's barrier to burning among O on Rh (with 0.44 of a layer, against the measured 0.5), and the mean absolute error was 0.18 eV (20% of the mean size) in rev-vdW-DF2, 0.33 (37%) in r²SCAN+rVV10, 0.18 (21%) in optB88-vdW and 0.27 (30%) in RPBE. These are too few for a pass."], "members": [{"member": "none", "rev-vdW-DF2": -1.17, "r²SCAN+rVV10": -1.15, "optB88-vdW": -1.26, "RPBE": 0.49}, {"member": "CH3CH(CH2)CH3*, 7 in the cell, or 3.4 a nm² (CH3CH(CH2)CH3 is isobutyl, C4H9)", "rev-vdW-DF2": 2.06, "r²SCAN+rVV10": 2.01, "optB88-vdW": 1.82, "RPBE": 5.79}, {"member": "C2H5*, 11 in the cell, or 5.4 a nm²", "note": "Its own record lists doubts. ", "rev-vdW-DF2": 2.12, "r²SCAN+rVV10": 2.2, "optB88-vdW": 1.86, "RPBE": 4.18}, {"member": "CH3*, 14 in the cell, or 6.9 a nm²", "note": "The reactants are still whole on both sides of this saddle, so it only changes how they're bound. Its own record lists doubts.", "rev-vdW-DF2": 1.0, "r²SCAN+rVV10": 0.99, "optB88-vdW": 0.76, "RPBE": 3.31}, {"member": "H*, 21 in the cell, or 10.3 a nm²", "note": "Its own record lists doubts.", "rev-vdW-DF2": -0.13, "r²SCAN+rVV10": -0.01, "optB88-vdW": -0.36, "RPBE": 1.57}, {"member": "Sc*, 21 in the cell, or 10.3 a nm²", "note": "The reactants are still whole on both sides of this saddle, so it only changes how they're bound. Its own record lists doubts.", "rev-vdW-DF2": -2.91, "r²SCAN+rVV10": -2.92, "optB88-vdW": -2.99, "RPBE": -0.66}, {"member": "Al*, 31 in the cell, or 15.3 a nm²", "note": "On the lowest proposed path DFT couldn't converge this step's saddle, so the barrier is only an estimate, which may be too high or too low. Its own record lists doubts. ", "rev-vdW-DF2": -0.56, "r²SCAN+rVV10": -0.38, "optB88-vdW": -0.73, "RPBE": 0.86}], "agreement": {"margin": 0.05, "all methods but RPBE": {"on_each_member's_sign": {"agree": 6, "disagree": 0, "too_close_to_tell": 1}, "on_each_pair's_order": {"agree": 20, "disagree": 0, "too_close_to_tell": 1}}, "all methods": {"on_each_member's_sign": {"agree": 4, "disagree": 3}, "on_each_pair's_order": {"agree": 20, "disagree": 1}}, "r²SCAN+rVV10 against rev-vdW-DF2": {"on_each_member's_sign": {"agree": 6, "disagree": 0, "too_close_to_tell": 1}, "on_each_pair's_order": {"agree": 21, "disagree": 0}, "mean_difference": 0.0471, "mean_absolute_difference_as_percent_of_the_mean_size": 4.7, "mean_absolute_difference_in_changes_between_members_as_percent_of_their_mean_size": 4.5}, "optB88-vdW against rev-vdW-DF2": {"on_each_member's_sign": {"agree": 7, "disagree": 0}, "on_each_pair's_order": {"agree": 20, "disagree": 0, "too_close_to_tell": 1}, "mean_difference": -0.187, "mean_absolute_difference_as_percent_of_the_mean_size": 13.2, "mean_absolute_difference_in_changes_between_members_as_percent_of_their_mean_size": 3.9}, "RPBE against rev-vdW-DF2": {"on_each_member's_sign": {"agree": 4, "disagree": 3}, "on_each_pair's_order": {"agree": 20, "disagree": 1}, "mean_difference": 2.16, "mean_absolute_difference_as_percent_of_the_mean_size": 152.1, "mean_absolute_difference_in_changes_between_members_as_percent_of_their_mean_size": 38.0}}}]}